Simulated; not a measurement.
{"material": "amorphous SiO₂/largely crystalline HfO₂ with an oxide layer of 50% Ti and 50% U", "family": "dipole layers between amorphous silica and largely crystalline hafnia", "design": {"dopant": "U", "codopant": "Ti", "share": 50}, "added_cations_1e14_per_cm2": {"Ti": 3.63, "U": 3.63}, "method": "Learned potentials made this structure. NEP89 quenched the two films, and PET-MAD relaxed them, and then, with every mass set to 25 u, melted the middle of the stack at 5000 K, held it at 3200 K for 4.5 ps, cooled it to 1400 K in 9 ps and then to 100 K, and relaxed it. r²SCAN at 500 eV (PAW, Γ point, dipole correction) then relaxed it for up to 12 steps, towards 0.12 eV/Å. Atoms tagged 0 stayed where the potentials put them, and those tagged 2 moved as one body. The undoped stacks' and crystalline oxides' values were calculated beforehand in the DFT code, with the same PAW files. A threshold shift is the vacuum step of a blank, which is the same stack with a layer of HfO₂, less this stack's.", "check_against_measurements": "This method missed its check: for six elements, differences between mean shifts were 0.32 V off, where 0.25 was allowed and predicting no change gives 0.44. That supports a large change's direction, and not its size. The other quantities are unchecked. Measured with Ti alone, in other stacks: about +0.25 V for 1 nm of its oxide (Maeng et al., Applied Physics Letters 96, 082905, 2010). No measured shift was compared for U.", "limits": "There is no silicon channel, gate metal or fixed charge, and the layer was put at the interface by hand. The potentials have no explicit long-range electrostatics. PET-MAD's energies favour large dipoles more than r²SCAN's do, so it probably exaggerates differences between layers. The slab's free faces can set its gap. The melt's height is fixed by an assumed volume for each oxide, which the added thickness mostly repeats.", "note": "This is one small glass. Its step scatters from glass to glass by 0.6 to 1.2 V, depending on the layer, so only the mean of many is a prediction. A state's shares are as the DFT code divides it among the atoms, and another division would give other shares.", "zero_of_the_shifts": "The blank only adds HfO₂ to HfO₂, which should shift nothing, yet its vacuum step lies 0.26 ± 0.05 V from that of the stack with no layer, for an unknown cause. So the zero of these shifts is unsure by about that much, and those from the blank were mostly more negative than the measured ones. This layer's mean shift is negative from the blank and positive from the stack with no layer, so the calculation doesn't show which way it moves a threshold.", "threshold_shift_of_all_cells_V": {"mean": -0.193, "standard_error": 0.068, "cells": 116, "mean_from_the_stack_with_no_layer": 0.072}, "r2SCAN": {"vacuum_step_hafnia_less_silica_eV": -0.638, "slab_gap_eV": 0.629, "highest_filled_state_shares": {"O": 0.96, "Si": 0.0, "Hf": 0.04, "U": 0.0, "Ti": 0.0}, "lowest_empty_state_shares": {"O": 0.09, "Si": 0.0, "Hf": 0.0, "U": 0.9, "Ti": 0.0}, "threshold_shift_V": -0.906, "largest_force_left_eV_per_angstrom": 0.079, "dopants": {"Ti": {"effective_coordination_number": 4.59, "oxygen_bond_angstrom": 1.867, "share_of_its_oxygens_on_Si": 0.39, "share_of_its_oxygens_on_Hf": 0.5}, "U": {"effective_coordination_number": 4.66, "oxygen_bond_angstrom": 2.027, "share_of_its_oxygens_on_Si": 0.19, "share_of_its_oxygens_on_Hf": 0.76}}, "Si_O_Si_bridges": 40, "oxygens_on_one_Si": 16, "O_O_bonds": 0}, "structure_from_the_learned_potentials": {"cell_angstrom": [10.5, 10.5, 30.0], "elements": "O Si Si Si O O O Si O O O O O O O Si O O Si Si O O Si O O Si O O Si O Si O Si O Si O O O Si O O O O O Si Si O O O Si O O O O Si O O Si O O O O O Si O Si O Si Si Si O O O O O Hf O Hf O O Hf Hf Hf Hf Hf O O O Hf O O O O Hf O Hf O O O O O O O O O O O O O Hf O Hf Hf O Hf Hf O O O O Hf Hf O O O Hf O O Hf O Hf Hf Hf O O O Hf O O O O Hf O O O U O O U Ti O O O O O O O O U O O O Ti O O O O Ti O O U Ti", "tags": "1110101001101010110001001000111010000111111011110110101010000101001110101111211111112121212222212212122212221221222111112111222111222211221221211111111111111111111111111111", "positions_angstrom": [[2.916, 9.381, 11.144], [7.181, 9.184, 10.583], [2.347, 7.914, 10.935], [6.634, 8.382, 7.596], [10.331, 1.528, 18.579], [3.826, 2.789, 8.911], [8.386, 10.255, 10.67], [9.465, 2.589, 8.364], [0.504, 2.255, 7.9], [0.694, 7.785, 11.051], [2.287, 7.195, 9.43], [0.215, 10.23, 7.857], [7.803, 7.743, 10.914], [9.564, 5.928, 6.176], [5.993, 9.528, 11.714], [0.152, 10.073, 6.222], [2.244, 3.881, 11.009], [7.366, 3.374, 11.073], [8.408, 1.641, 5.927], [4.251, 2.934, 7.371], [5.741, 6.997, 7.598], [6.605, 10.211, 14.284], [5.97, 5.375, 7.519], [7.142, 5.053, 6.455], [10.004, 3.678, 11.791], [5.689, 0.572, 6.189], [8.088, 7.968, 7.053], [10.138, 7.206, 8.487], [8.813, 2.711, 11.304], [1.12, 5.344, 12.798], [6.288, 4.481, 10.57], [8.391, 1.663, 7.562], [3.567, 2.997, 10.494], [6.766, 9.087, 9.038], [2.854, 0.858, 6.235], [1.548, 0.157, 5.563], [4.211, 0.313, 5.519], [3.564, 1.652, 11.325], [0.659, 6.891, 9.663], [9.685, 0.32, 14.682], [4.621, 7.403, 16.066], [6.712, 0.906, 16.657], [4.764, 4.026, 10.984], [4.683, 4.481, 7.072], [7.523, 6.809, 12.188], [5.818, 9.112, 13.298], [5.072, 5.482, 13.989], [9.295, 2.182, 9.884], [3.076, 2.492, 6.31], [3.91, 8.903, 15.725], [0.368, 5.365, 10.088], [6.43, 4.784, 8.955], [8.896, 6.261, 12.765], [9.149, 4.119, 7.967], [3.632, 6.123, 16.483], [2.651, 0.53, 7.845], [6.497, 5.728, 11.551], [9.586, 7.378, 6.953], [9.504, 0.503, 5.528], [8.792, 3.213, 5.528], [6.974, 1.133, 5.338], [7.275, 2.239, 14.487], [6.045, 9.573, 6.683], [6.253, 1.162, 15.123], [5.433, 1.809, 7.226], [8.686, 4.574, 6.473], [0.366, 10.39, 11.993], [9.296, 10.443, 12.012], [0.794, 4.54, 11.398], [1.196, 0.878, 8.479], [8.835, 1.514, 12.425], [10.424, 8.464, 6.056], [6.883, 4.67, 19.761], [3.952, 4.828, 19.881], [1.769, 2.258, 16.048], [1.052, 7.24, 16.66], [10.284, 1.106, 22.847], [3.196, 2.929, 19.914], [3.352, 8.717, 19.157], [5.052, 7.576, 21.009], [3.109, 9.897, 20.6], [0.472, 3.207, 17.271], [10.365, 1.151, 20.504], [10.409, 8.253, 20.198], [6.784, 4.885, 24.235], [1.727, 7.476, 20.915], [5.036, 8.837, 24.6], [1.862, 3.518, 18.567], [5.036, 7.469, 23.129], [2.565, 5.957, 15.246], [3.28, 3.635, 22.649], [6.784, 6.353, 22.841], [10.288, 3.634, 22.652], [10.284, 4.884, 24.238], [3.282, 1.106, 22.844], [8.514, 0.689, 17.967], [5.031, 3.588, 24.6], [1.537, 8.834, 24.601], [9.062, 9.577, 16.91], [10.283, 6.354, 22.845], [9.04, 10.05, 19.79], [1.536, 3.587, 24.612], [1.533, 0.776, 24.662], [8.534, 0.78, 24.661], [3.379, 0.939, 19.302], [8.53, 6.032, 24.659], [6.791, 3.632, 22.652], [5.035, 0.778, 24.654], [4.728, 1.6, 14.969], [5.035, 2.219, 23.128], [6.792, 8.882, 22.646], [6.425, 5.985, 15.586], [1.533, 7.468, 23.126], [1.533, 6.03, 24.659], [8.535, 7.471, 23.127], [5.205, 0.674, 18.297], [3.066, 3.526, 13.78], [4.98, 2.366, 21.084], [9.36, 3.888, 18.592], [8.426, 7.837, 21.033], [10.284, 10.131, 24.232], [6.791, 2.871, 20.516], [6.64, 9.547, 18.447], [4.946, 2.842, 18.523], [3.286, 6.354, 22.845], [6.786, 10.134, 24.231], [10.286, 8.883, 22.645], [7.502, 7.72, 15.753], [9.817, 5.472, 14.391], [10.016, 6.175, 19.955], [1.533, 2.221, 23.136], [8.536, 2.223, 23.133], [3.283, 10.13, 24.231], [8.539, 3.588, 24.61], [1.087, 10.012, 20.535], [0.057, 5.291, 16.591], [3.283, 4.883, 24.236], [6.788, 1.105, 22.841], [7.063, 5.146, 17.302], [5.036, 6.031, 24.662], [8.538, 8.837, 24.602], [3.513, 6.828, 19.828], [3.283, 8.882, 22.644], [0.29, 7.997, 18.256], [1.378, 1.058, 10.036], [3.311, 5.342, 13.204], [7.966, 5.108, 14.848], [5.307, 10.188, 20.429], [8.726, 5.649, 18.588], [2.125, 0.445, 11.645], [10.188, 3.486, 14.467], [3.213, 6.97, 11.975], [9.171, 2.12, 16.536], [7.039, 1.472, 19.101], [10.246, 7.427, 15.076], [2.66, 6.405, 17.753], [8.737, 9.24, 12.975], [4.706, 4.932, 16.584], [6.791, 8.806, 20.253], [8.635, 2.177, 21.054], [6.586, 7.637, 13.324], [5.171, 6.599, 18.617], [5.436, 4.834, 18.498], [7.953, 7.354, 18.657], [4.401, 10.065, 16.717], [4.4, 9.026, 14.1], [1.554, 2.165, 21.002], [9.091, 2.11, 14.73], [2.328, 8.615, 15.875], [2.262, 0.82, 13.514], [8.74, 9.099, 15.042], [2.916, 1.901, 14.723]]}, "structure_after_r2SCAN": {"cell_angstrom": [10.5, 10.5, 30.0], "elements": "O Si Si Si O O O Si O O O O O O O Si O O Si Si O O Si O O Si O O Si O Si O Si O Si O O O Si O O O O O Si Si O O O Si O O O O Si O O Si O O O O O Si O Si O Si Si Si O O O O O Hf O Hf O O Hf Hf Hf Hf Hf O O O Hf O O O O Hf O Hf O O O O O O O O O O O O O Hf O Hf Hf O Hf Hf O O O O Hf Hf O O O Hf O O Hf O Hf Hf Hf O O O Hf O O O O Hf O O O U O O U Ti O O O O O O O O U O O O Ti O O O O Ti O O U Ti", "tags": "1110101001101010110001001000111010000111111011110110101010000101001110101111211111112121212222212212122212221221222111112111222111222211221221211111111111111111111111111111", "positions_angstrom": [[3.032, 9.268, 11.009], [7.304, 9.098, 10.539], [2.44, 7.801, 10.848], [6.634, 8.382, 7.596], [10.71, 1.189, 18.473], [3.826, 2.789, 8.911], [8.544, 10.138, 10.59], [9.465, 2.589, 8.364], [0.504, 2.255, 7.9], [0.791, 7.691, 11.018], [2.324, 7.092, 9.341], [0.215, 10.23, 7.857], [7.894, 7.625, 10.8], [9.564, 5.928, 6.176], [6.154, 9.435, 11.696], [0.152, 10.073, 6.222], [2.257, 3.77, 11.011], [7.329, 3.161, 11.0], [8.408, 1.641, 5.927], [4.251, 2.934, 7.371], [5.741, 6.997, 7.598], [6.855, 10.006, 14.241], [5.97, 5.375, 7.519], [7.142, 5.053, 6.455], [9.947, 3.678, 11.782], [5.689, 0.572, 6.189], [8.088, 7.968, 7.053], [10.138, 7.206, 8.487], [8.822, 2.614, 11.289], [1.209, 5.208, 12.771], [6.344, 4.384, 10.552], [8.391, 1.663, 7.562], [3.608, 2.943, 10.489], [6.766, 9.087, 9.038], [2.854, 0.858, 6.235], [1.548, 0.157, 5.563], [4.211, 0.313, 5.519], [3.687, 1.577, 11.278], [0.698, 6.82, 9.615], [9.868, 0.097, 14.551], [4.894, 7.15, 15.942], [7.029, 0.663, 16.574], [4.785, 4.018, 10.995], [4.683, 4.481, 7.072], [7.723, 6.711, 12.112], [6.012, 8.963, 13.256], [5.193, 5.348, 13.806], [9.368, 2.147, 9.876], [3.076, 2.492, 6.31], [4.188, 8.663, 15.68], [0.414, 5.289, 10.049], [6.43, 4.784, 8.955], [9.113, 6.263, 12.73], [9.149, 4.119, 7.967], [3.932, 5.867, 16.424], [2.651, 0.53, 7.845], [6.74, 5.559, 11.545], [9.586, 7.378, 6.953], [9.504, 0.503, 5.528], [8.792, 3.213, 5.528], [6.974, 1.133, 5.338], [7.52, 2.054, 14.454], [6.045, 9.573, 6.683], [6.519, 0.951, 15.069], [5.433, 1.809, 7.226], [8.686, 4.574, 6.473], [0.52, 10.279, 11.947], [9.448, 10.328, 11.934], [0.801, 4.45, 11.361], [1.196, 0.878, 8.479], [8.966, 1.385, 12.36], [10.424, 8.464, 6.056], [7.207, 4.349, 19.553], [4.397, 4.46, 19.78], [2.041, 2.024, 15.952], [1.332, 7.003, 16.592], [10.798, 0.698, 22.721], [3.61, 2.595, 19.808], [3.841, 8.377, 19.15], [5.635, 7.162, 20.836], [3.55, 9.598, 20.544], [0.784, 2.93, 17.253], [10.825, 0.778, 20.39], [10.899, 7.84, 20.15], [7.298, 4.477, 24.109], [2.163, 7.02, 20.799], [5.55, 8.429, 24.474], [2.198, 3.193, 18.522], [5.55, 7.061, 23.003], [2.842, 5.755, 15.15], [3.794, 3.226, 22.524], [7.298, 5.945, 22.715], [10.802, 3.226, 22.526], [10.798, 4.475, 24.112], [3.796, 0.697, 22.718], [8.852, 0.395, 17.894], [5.545, 3.18, 24.474], [2.051, 8.426, 24.475], [9.386, 9.308, 16.731], [10.797, 5.945, 22.719], [9.371, 9.752, 19.75], [2.05, 3.179, 24.486], [2.047, 0.368, 24.536], [9.048, 0.372, 24.535], [3.818, 0.596, 19.236], [9.044, 5.624, 24.533], [7.305, 3.224, 22.526], [5.549, 0.37, 24.528], [4.984, 1.372, 14.907], [5.549, 1.811, 23.002], [7.306, 8.474, 22.52], [6.662, 5.72, 15.435], [2.047, 7.06, 23.001], [2.047, 5.622, 24.533], [9.049, 7.062, 23.001], [5.602, 0.385, 18.21], [3.264, 3.35, 13.672], [5.501, 2.022, 20.916], [9.651, 3.552, 18.52], [8.938, 7.495, 20.925], [10.798, 9.722, 24.106], [7.314, 2.612, 20.457], [7.15, 9.348, 18.349], [5.175, 2.511, 18.244], [3.8, 5.946, 22.719], [7.3, 9.726, 24.105], [10.8, 8.475, 22.519], [7.802, 7.413, 15.637], [10.006, 5.28, 14.303], [10.35, 5.803, 19.74], [2.047, 1.813, 23.01], [9.05, 1.815, 23.008], [3.797, 9.722, 24.105], [9.053, 3.18, 24.485], [1.527, 9.616, 20.397], [0.256, 5.051, 16.533], [3.797, 4.475, 24.11], [7.302, 0.697, 22.716], [7.356, 4.795, 17.093], [5.55, 5.622, 24.536], [9.052, 8.429, 24.476], [4.004, 6.472, 19.76], [3.797, 8.474, 22.518], [0.584, 7.765, 18.188], [1.44, 1.056, 10.032], [3.427, 5.177, 13.105], [8.128, 4.831, 14.588], [5.791, 9.826, 20.35], [8.999, 5.33, 18.431], [2.265, 0.332, 11.574], [10.438, 3.294, 14.4], [3.3, 6.822, 11.868], [9.486, 1.846, 16.474], [7.411, 1.283, 18.972], [10.532, 7.206, 14.991], [2.904, 6.102, 17.656], [8.91, 9.063, 12.838], [4.953, 4.614, 16.349], [7.33, 8.542, 20.166], [9.125, 1.812, 20.936], [6.767, 7.493, 13.255], [5.372, 6.173, 18.287], [5.745, 4.398, 18.262], [8.102, 7.003, 18.624], [4.766, 9.777, 16.674], [4.603, 8.865, 14.054], [2.037, 1.737, 20.892], [9.341, 1.923, 14.682], [2.612, 8.398, 15.868], [2.492, 0.623, 13.442], [9.002, 8.837, 14.897], [3.182, 1.704, 14.635]]}, "run_times": ["melt and quench of 2 cells with the learned potential PET-MAD, 64 runs (172 atoms): 2,239 to 7,518 s each on 4 vCPUs (AMD EPYC, Intel Xeon).", "r²SCAN relaxation, 127 runs (172 atoms): 419 to 7,161 s each on 16 vCPUs (AMD EPYC, Intel Xeon).", "HSE06 single point, 3 runs (172 atoms): 728 to 854 s each on 16 vCPUs (AMD EPYC)."]}